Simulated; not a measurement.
{"formula": "TlCl2", "space_group": "I4_1/a", "property": "Seebeck coefficient against doping and temperature", "of": {"carriers": "holes"}, "method": {"name": "Boltzmann equation at a constant relaxation time, on r²SCAN's bands with spin–orbit coupling and without rVV10", "program": "The DFT code and BoltzTraP2 26.3.1", "known_error": "In our only tests with gaps over 1 eV in r²SCAN, on three oxides and TiCoSb, whose gaps reach 2.2 eV, it fell short of all 14 measured coefficients, typically by a third."}, "notes": ["BoltzTraP2 interpolated the bands from 126 k-points that symmetry leaves distinct, and misses further points near the edges by about 1 meV.", "Each mass is that of one parabolic band with as many holes and the same conductivity or Seebeck coefficient.", "The values without an axis are for grains of all orientations side by side.", "While one sign of carrier conducts, the coefficient depends on how the relaxation time changes with energy, and not on its length. The second set of values has scattering in proportion to the density of states, which in doped crystals missed measurements by more, nearly always falling short, and sometimes had the wrong sign.", "Doping only moves the Fermi level in the static crystal's bands, which is crude at 10²¹ per cm³. Phonon drag and polarons are left out, and whether the crystal can be so doped or so heated isn't calculated.", "The remaining notes are on the crystal's structure and ground state.", "The gap of a halide in r²SCAN+rVV10 is typically 25 to 35% too narrow, by our tests."], "caution": "Some of these results are doubtful; see the notes after them.", "structure": {"origin_choice": 2, "cell": {"a": 6.975, "c": 15.058}, "sites": [["Tl", "4a", 0, 0.25, 0.125], ["Tl", "4b", 0, 0.25, 0.625], ["Cl", "16f", 0.1708, 0.0082, 0.2141]], "relaxed_in": "r²SCAN+rVV10", "starting_structure": "a calculated one from the Materials Project"}, "values": {"net_doping_per_cm3": [1e+18, 1e+19, 1e+20, 1e+21], "seebeck_coefficient_microvolt_per_K": {"300 K": [731, 532, 334, 134], "600 K": [785, 586, 388, 190], "900 K": [817, 619, 420, 223]}, "seebeck_coefficient_with_scattering_by_density_of_states_microvolt_per_K": {"300 K": [714, 516, 319, 135], "600 K": [824, 626, 429, 245], "900 K": [896, 698, 500, 308]}, "seebeck_coefficient_by_axis_microvolt_per_K": {"a": {"300 K": [733, 535, 337, 139], "600 K": [791, 592, 394, 197], "900 K": [824, 626, 427, 230]}, "c": {"300 K": [728, 529, 331, 129], "600 K": [777, 579, 380, 182], "900 K": [808, 610, 411, 213]}}, "conductivity_over_relaxation_time_1e18_per_ohm_m_s": {"300 K": [0.0044, 0.044, 0.43, 3.7], "600 K": [0.003, 0.03, 0.3, 2.7], "900 K": [0.0025, 0.025, 0.25, 2.4]}, "conductivity_over_relaxation_time_by_axis_1e18_per_ohm_m_s": {"a": {"300 K": [0.0035, 0.035, 0.34, 3.0], "600 K": [0.0025, 0.025, 0.25, 2.3], "900 K": [0.0022, 0.022, 0.22, 2.1]}, "c": {"300 K": [0.0062, 0.062, 0.61, 5.1], "600 K": [0.0041, 0.041, 0.4, 3.6], "900 K": [0.0033, 0.033, 0.33, 3.0]}}, "fermi_level_below_the_valence_band_top_eV": {"300 K": [-0.17, -0.11, -0.05, 0.02], "600 K": [-0.39, -0.27, -0.15, -0.02], "900 K": [-0.61, -0.44, -0.26, -0.06]}, "conductivity_mass_in_electron_masses": {"300 K": [6.4, 6.4, 6.5, 7.6], "600 K": [9.3, 9.3, 9.4, 10], "900 K": [11, 11, 11, 12]}, "seebeck_mass_in_electron_masses": {"300 K": [6.3, 6.3, 6.2, 5.2], "600 K": [4.8, 4.8, 4.7, 4.4], "900 K": [4.1, 4.1, 4.1, 3.9]}, "highest_power_factor_over_relaxation_time_1e10_W_per_m_K2_s": {"300 K": 7.6, "600 K": 9.8, "900 K": 12}, "doping_at_that_power_factor_per_cm3": {"300 K": 5e+20, "600 K": 1e+21, "900 K": 1e+21}, "seebeck_coefficient_at_that_power_factor_microvolt_per_K": {"300 K": 191, "600 K": 190, "900 K": 223}, "gap_of_these_bands_eV": 2.28}, "ground_state": {"method": "r²SCAN+rVV10", "program": "dft", "energy_above_hull_meV_per_atom": 12, "magnetic_order": "none"}, "notes_on_the_results": {"notes": ["The holes are so heavy that they may hop rather than move in bands, which the calculation assumes.", "The bands have a gap of 2.28 eV, against a gap of 2.28 eV without spin–orbit coupling.", "Within 0.3 eV of their top, the valence bands have maxima at a point near k = (0.35, 0.07, 0.02) (4 valleys). Here k is in the reciprocal axes of the conventional cell. Valleys with a barrier of under 15 meV between them count as one.", "The highest power factor is sought among the dopings of 10¹⁷ to 10²¹ per cm³ that give the coefficient the carriers' own sign, and leave the Fermi level within 0.5 eV of the gap. At 600 and 900 K it is still rising at one of those limits."]}, "run_times": {"this_property": ["r²SCAN single point, 2 runs (12 atoms): 6 s (32 k-points) and 11 s (128 k-points) on 4 vCPUs (AMD EPYC).", "r²SCAN single point with band energies, 3 runs (12 atoms, 32 k-points): from 8 s (bands at 30 k-points) to 9 s (bands at 21 k-points) on 4 vCPUs (AMD EPYC), summing to 26 s.", "r²SCAN+SOC single point with band energies, 3 runs (12 atoms, 32 k-points): from 7 s (bands at 3 k-points) to 37 s (bands at 139 k-points) on 16 vCPUs (AMD EPYC), summing to 55 s.", "BoltzTraP2, band interpolation and Boltzmann transport (12 atoms, 12 bands, 126 irreducible k-points): 5 s on 4 vCPUs (AMD EPYC).", "BoltzTraP2, band interpolation and search for valleys (12 atoms, 12 bands, 126 irreducible k-points): 3 s on 4 vCPUs (AMD EPYC).", "Together these used 18 vCPU-minutes."]}}